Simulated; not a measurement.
{"formula": "LiMgCl3", "space_group": "C2/m", "property": "refractive index and optical absorption", "method": {"name": "r²SCAN by independent particles, moved to HSE06's gap, without excitons, local fields, phonons or spin–orbit coupling", "program": "dft", "known_error": "In our tests on 54 crystals with direct gaps over 1.2 eV, it missed the refractive index measured below the gap by 3% on average, while Abbe numbers were about a quarter too high, and absorption near the edge was often only half the measured."}, "notes": ["The onsets rest on HSE06's gap, which is too narrow in such halides, and leave out excitons, which lower a real edge and so take back part of that error. In our tests on five, that gap lay from 1.5 eV under the measured edge of absorption to 0.3 above it.", "The remaining notes are on the crystal's structure and ground state.", "The gap of a halide in r²SCAN is typically 25 to 35% too narrow, by our tests."], "caution": "The crystal's structure or ground state is in some doubt; see the notes after the results.", "values": {"refractive_index_at_long_wavelengths": 1.7, "electronic_permittivity": 2.88, "refractive_index_at_589_nm": 1.72, "birefringence_at_long_wavelengths": 0.005, "birefringence_at_589_nm": 0.006, "abbe_number": 51, "onset_of_direct_absorption_at_1_per_μm_eV": 7.08, "onset_above_band_gap_eV": 0.07, "onset_of_direct_absorption_at_10_per_μm_eV": 7.84, "direct_absorption_at_589_nm_per_μm": 0, "efficiency_of_an_ideal_solar_cell_0.5_μm_thick_by_direct_absorption_percent": 0.0}, "structure": {"cell": {"a": 6.255, "b": 11.084, "c": 6.264, "beta": 108.98}, "sites": [["Li", "4g", 0, 0.1614, 0], ["Mg", "4h", 0, 0.3369, 0.5], ["Cl", "4i", 0.2644, 0, 0.2598], ["Cl", "8j", 0.2472, 0.3173, 0.2553]], "relaxed_in": "r²SCAN", "starting_structure": "a calculated one from the Alexandria database"}, "ground_state": {"method": "r²SCAN", "program": "dft", "energy_above_hull_meV_per_atom": 21, "magnetic_order": "none"}, "notes_on_the_results": {"notes": ["Every transition is moved up by 0.53 eV, which makes the least direct gap 7.03 eV, as in HSE06. The band gap in HSE06 is 7.01 eV, and without phonons nothing is absorbed between the two.", "The transition across r²SCAN's least direct gap, at Γ, is allowed: its Kane energy 2|p|²/m is 2.45 eV, as a mean over polarisations. Another strong transition lies only 0.08 eV higher, and isn't counted.", "Some polarisation reaches 1 per μm at 7.05 eV, and at 7.17 eV all of them do, a spread of 0.12 eV. The first polarisation lies at 42° from c and the last along b, 90° apart.", "Up to 14 eV, the mean ε₂, smoothed by 0.1 eV, has peaks of 6.6 at 10.8 eV and 5.7 at 12.0 eV.", "The remaining notes are on the crystal's structure and ground state.", "Learned potentials relaxed some other structures of this formula and put them higher, and DFT didn't calculate them, so one may still be lower."]}, "run_times": {"this_property": ["HSE06 single point with band energies (10 atoms, 3×3×3 k-mesh, bands at 7 k-points): 20 s on 16 vCPUs (Intel Xeon).", "r²SCAN single point with independent-particle optics (10 atoms, 100 k-points, 80 bands, k·p interpolation between the k-points): 47 s on 4 vCPUs (Intel Xeon).", "r²SCAN single point with independent-particle optics (10 atoms, 100 k-points, 1 k-point for the optics, 29 empty bands): 13 s on 4 vCPUs (Intel Xeon).", "Together these used 9.3 vCPU-minutes."]}}